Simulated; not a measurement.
{"formula": "KAgB2Br8", "space_group": "R-3", "property": "relaxed structure and formation energy", "method": {"name": "r²SCAN+rVV10", "program": "dft"}, "notes": ["A learned potential took the relaxation's first steps, and DFT finished it. No distortion of lower symmetry was looked for, except any that an order of spins or orbitals brings, so the crystal may be unstable against one.", "The hull is built from a list of measured and predicted phases of these elements, in the same method. Most of those were relaxed by a learned potential and then loosely by DFT, which in a few left the potential's cell as it was.", "In our tests the cohesive energies of 22 transition metals missed by 0.4 eV per atom on average, and a compound carries its elements' errors in proportion.", "A label such as Br1 counts that element's sites, in the structure's order.", "Our list of phases has no other structure of this formula, so none was compared.", "r²SCAN+rVV10 puts Cu's and Ag's filled d levels too high, so such a compound's gap is typically 1 to 2 eV too narrow, and can close."], "structure": {"cell": {"a": 6.343, "c": 27.461}, "sites": [["K", "3a", 0, 0, 0], ["Ag", "3b", 0, 0, 0.5], ["B", "6c", 0, 0, 0.2528], ["Br", "6c", 0, 0, 0.326], ["Br", "18f", 0.0211, 0.313, 0.7713]], "relaxed_in": "r²SCAN+rVV10", "before_relaxation": {"source": "a calculated one from the Alexandria database", "space_group": "R-3", "cell": {"a": 6.504, "c": 29.142}, "sites": [["K", "3a", 0, 0, 0], ["Ag", "3b", 0, 0, 0.5], ["B", "6c", 0, 0, 0.2501], ["Br", "6c", 0, 0, 0.3195], ["Br", "18f", 0.0135, 0.3039, 0.7724]]}}, "values": {"formation_energy_eV_per_atom": -0.773, "energy_above_hull_meV_per_atom": 14, "cohesive_energy_eV_per_atom": 3.15, "band_gap_eV": 3.86, "gap_is_direct": false, "least_direct_gap_eV": 4.06, "density_g_per_cm3": 4.21, "volume_Å3_per_atom": 26.58, "magnetic_order": "none", "dimensions_of_bonding": 3, "is_polar": false, "nearest_neighbours_Å": {"B–Br": 2.01, "Ag–Br": 2.88, "K–Br": 3.57}, "neighbours": {"K": "12 Br (6 at 3.57 and 6 at 3.67 Å) [KBr₁₂ cuboctahedron]", "Ag": "6 Br at 2.88 Å [AgBr₆ octahedron]", "B": "4 Br (1 at 2.01 and 3 at 2.03 Å)", "Br1": "1 B at 2.01 Å and 3 K at 3.67 Å", "Br2": "1 B at 2.03 Å, 1 Ag at 2.88 Å (B–Br–Ag 124°) and 1 K at 3.57 Å"}, "lowest_mixture_of_other_formulas": [{"formula": "KBBr4", "space_group": "R3c", "share_of_atoms": 0.5, "formation_energy_eV_per_atom": -1.06, "structure_is_by_analogy": true}, {"formula": "BBr3", "space_group": "P6_3/m", "share_of_atoms": 0.333, "formation_energy_eV_per_atom": -0.555, "structure_is_from": "the Materials Project"}, {"formula": "AgBr", "space_group": "Fm-3m", "share_of_atoms": 0.167, "formation_energy_eV_per_atom": -0.436, "structure_is_from": "the Materials Project"}], "energy_above_that_mixture_meV_per_atom": 14}, "notes_on_the_results": {"notes": ["Through its 6 Br, Ag shares corners with 6 B. Through its 4 Br, B shares corners with 3 Ag. That count leaves out K.", "The formation energy is relative to bcc K, fcc Ag, α-rhombohedral B and solid Br₂.", "No moments survive from a start with parallel spins.", "The band gap is indirect, from the zone-boundary point k = (0.5, 0, 0.5) to Γ. The least direct gap lies at Γ. Here k is in the reciprocal axes of the conventional cell."], "on_the_method": {"known_error": "On compounds with a large volume per atom in our tests, it missed measured formation enthalpies by 0.06 eV per atom and volumes by 1.7% on average. Its competing phases and elements may have used any of our builds. Put on one zero, their energies agreed within 0.13 meV per atom in nine of ten, but about one magnetic run in fifty ended in another state."}}, "run_times": {"relaxation_and_ground_state": ["The learned potential PET-MAD, first guess at the structure, which DFT may not use (12 atoms): 12 s on 4 vCPUs (AMD EPYC).", "r²SCAN+rVV10 single point (12 atoms, 32 k-points, spin-polarised): 16 s on 4 vCPUs (Intel Xeon).", "r²SCAN+rVV10 single point (12 atoms, 196 k-points): 8 s on 16 vCPUs (Intel Xeon).", "r²SCAN+rVV10 relaxation (12 atoms, 32 k-points, 5 steps): 8 s on 16 vCPUs (Intel Xeon).", "r²SCAN+rVV10 single point with band energies (12 atoms, 32 k-points, bands at 51 k-points): 6 s on 16 vCPUs (Intel Xeon).", "r²SCAN+rVV10 single point with band energies (12 atoms, 32 k-points, bands at 25 k-points): 16 s on 4 vCPUs (Intel Xeon).", "Together these used 8.8 vCPU-minutes."]}}